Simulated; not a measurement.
{"reaction": "SiCl3(OMe) → SiCl2(OMe) + Cl", "what": "Loss of Cl from trichloro(methoxy)silane as a radical, in the gas", "ligands": {"OMe": "methoxo"}, "about": "Each species is calculated as one uncharged molecule in vacuum, in its lowest form found, whatever its form in a real solid, liquid or vapour. Molecules are chosen to fill series, and some have never been made.", "series": ["Loss of Cl from MCl3(OMe) as a radical, in the gas", "Loss of X from Si(OMe)X3 as a radical, in the gas", "Loss of Cl from SiCl3Z as a radical, in the gas", "Loss of Cl from SiClₙ(OMe)₄₋ₙ as a radical, in the gas"], "method": {"program": "The DFT code, in Gaussian basis sets, with all electrons and scalar relativity (X2C).", "structures": "Shapes, conformers and spins were searched with the learned potential OrbMol-v2. The lowest few of each spin were then relaxed in PBE0-D3(BJ), which also gave the harmonic vibrations. That used x2c-TZVPPall on C and H, and the energies' basis on other atoms.", "energies": "Single points on those structures, each with a search for lower electronic states, in x2c-TZVPPall (quadruple zeta from K on) with added diffuse functions, and with no counterpoise correction. Open shells are unrestricted, and so is a singlet where that lowers it. Each species has the spin that is lowest in ωB97M-V, which is the main method. ωB97M(2) is a double hybrid.", "CCSD(T)": "On restricted Hartree–Fock orbitals, in x2c-TZVPPall, plus MP2's change on going to x2c-QZVPPall with added diffuse functions. Hf to Hg instead have cc-pwCVTZ-PP and cc-pwCVQZ-PP, with core potentials. The valence is correlated, with any shells just under it, and the rest is frozen. It isn't extrapolated to a complete basis.", "thermal_terms": "An ideal gas at 1 bar, of rigid rotors with PBE0-D3(BJ)'s unscaled harmonic vibrations. The entropy of modes under about 100 cm⁻¹ is damped by Grimme's formula. Only one conformer counts, so entropies and free energies of floppy molecules are rough. All the methods share these terms, and the spin–orbit shift.", "charges_and_bond_orders": "Intrinsic charges and spin populations come from the DFT code's own form of intrinsic atomic orbitals, and bond orders are Wiberg–Mayer indices in similar orbitals.", "spin_orbit_coupling": "Only degenerate radicals' first-order lowering is counted, from their PBE0 orbitals, or for a free atom from the DFT code's built-in PBE atom."}, "check_against_measurements": "On 36 measured main-group bond enthalpies (nearly all to H, halogens or alkyls, and none of them to Ga or In), ωB97M-V is off by a mean of 10 kJ/mol (3.1%), and passes the marks that were set beforehand. Its changes between like molecules are 18% off, and 40 of the 40 clear ones have the right sign. The other methods' mean errors are PBE0-D3(BJ) 4.7% on 39, r²SCAN-D4 5.4% on 39, ωB97M(2) 3.3%, CCSD(T) 3.3% on 38. Cases that the two ωB97M functionals were probably fitted to don't count for those.", "check_of_the_search": "Of 139 random reactions that were searched again, with 2.5 times the effort and other random starts, 0 of 263 species and 2 of 32 saddles came out over 4 kJ/mol lower. The largest fall in a barrier was 41 kJ/mol (13%). The reaction enthalpies moved by a mean of 0.1 kJ/mol (0.04%). That leaves out 1 whose repeat hadn't ended.", "products_less_reactants": {"enthalpy_at_298_K_kJ_per_mol": {"ωB97M-V": 477.2, "PBE0-D3(BJ)": 457.9, "r²SCAN-D4": 456.3, "ωB97M(2)": 472.4, "CCSD(T)": 466.9}, "agreement": "The 5 values agree on its sign. They span 21 kJ/mol, or 4% of ωB97M-V's.", "its_parts_kJ_per_mol": {"ωB97M-V electronic energy": 484.5, "spin–orbit shift": -3.7, "PBE0-D3(BJ) zero-point energy": -6.7, "heating to 298 K": 3.1}, "PBE0-D3(BJ)_entropy_at_298_K_J_per_mol_K": 150, "ωB97M-V_Gibbs_energy_at_1_bar_kJ_per_mol": {"298 K": 433, "500 K": 402, "700 K": 372}, "D3(BJ)_dispersion's_part_of_PBE0's_value_kJ_per_mol": 7.4}, "the_broken_bond_in_PBE0-D3(BJ)": {"ligand": "Cl", "distances_Å": {"Si–Cl": 2.033}, "bond_order": 0.88, "relaxed_force_constant_N_per_m": 292, "ligand's_intrinsic_charge_e": -0.31, "ligand's_Bader_charge_e": -0.76, "electronic_energy_to_part_the_unrelaxed_fragments_kJ_per_mol": 466, "their_relaxation_afterwards_kJ_per_mol": {"the rest": -3, "the ligand": 0}}, "ceilings_on_the_rate": {"method": "A rough ceiling, as no path was searched: the equilibrium constant, times the rate at which the two products would rejoin if every collision of hard spheres 5 Å across did so, and at most kT/h. A barrier to rejoining, a change of spin or the need to line up makes the real rate lower, perhaps by powers of ten. It's the forward rate alone, in the high-pressure limit, so a small molecule at a reactor's pressure can be far slower, and a surface far faster. The rates aren't checked against measurements, and an error of 10 kJ/mol changes one 8-fold at 300 °C. The methods share their entropies, whose error can be tenfold too, and isn't in the spread.", "200 °C": {"log10_of_the_rate_per_s": {"ωB97M-V": -35.0, "PBE0-D3(BJ)": -32.9, "r²SCAN-D4": -32.7, "ωB97M(2)": -34.5, "CCSD(T)": -33.9}, "spread_across_methods_in_powers_of_ten": 2.3, "in_ωB97M-V": {"set_by": "the products' parting", "ΔH_kJ_per_mol": 477, "log10_of_the_prefactor_of_exp(−ΔH/RT)_per_s": 17.7}}, "300 °C": {"log10_of_the_rate_per_s": {"ωB97M-V": -25.8, "PBE0-D3(BJ)": -24.1, "r²SCAN-D4": -23.9, "ωB97M(2)": -25.4, "CCSD(T)": -24.9}, "spread_across_methods_in_powers_of_ten": 1.9, "in_ωB97M-V": {"set_by": "the products' parting", "ΔH_kJ_per_mol": 478, "log10_of_the_prefactor_of_exp(−ΔH/RT)_per_s": 17.7}}, "400 °C": {"log10_of_the_rate_per_s": {"ωB97M-V": -19.4, "PBE0-D3(BJ)": -17.9, "r²SCAN-D4": -17.8, "ωB97M(2)": -19.0, "CCSD(T)": -18.6}, "spread_across_methods_in_powers_of_ten": 1.6, "in_ωB97M-V": {"set_by": "the products' parting", "ΔH_kJ_per_mol": 477, "log10_of_the_prefactor_of_exp(−ΔH/RT)_per_s": 17.7}}}, "species": [{"species": "SiCl3(OMe)", "name": "trichloro(methoxy)silane", "formula": "CH3Cl3OSi", "spin": "singlet", "starts_relaxed": {"by the learned potential": 16, "by DFT, until clearly higher": 1}, "in_PBE0-D3(BJ)": {"bonds_to_the_centre": [{"ligand": "Cl", "count": 2, "distances_Å": {"Si–Cl": 2.033}, "bond_order": 0.88, "relaxed_force_constant_N_per_m": 292, "ligand's_intrinsic_charge_e": -0.31}, {"ligand": "Cl", "count": 1, "distances_Å": {"Si–Cl": 2.017}, "bond_order": 0.92, "relaxed_force_constant_N_per_m": 315, "ligand's_intrinsic_charge_e": -0.29}, {"ligand": "OMe", "count": 1, "distances_Å": {"Si–O": 1.607}, "bond_order": 0.8, "relaxed_force_constant_N_per_m": 524, "ligand's_intrinsic_charge_e": -0.42}], "angles_degrees": {"Cl–Si–Cl": [108, 110], "Cl–Si–O": [107, 111]}, "centre's_charge_e": {"intrinsic": 1.32, "Bader": 3.05}, "dipole_moment_D": 1.89, "highest_filled_level_eV": -9.09, "orbital_gap_eV": 8.67, "zero_point_energy_kJ_per_mol": 127.5, "entropy_at_298_K_J_per_mol_K": 384, "strongest_harmonic_infrared_bands_[cm⁻¹,km/mol]": [[604, 204], [635, 207], [831, 75], [1150, 233], [1215, 109]], "atoms_Å": "Si 0.000 0.000 0.000; Cl -1.722 0.595 -0.901; Cl 0.445 1.355 1.449; Cl 1.496 -0.076 -1.351; C -1.103 -1.845 1.612; O -0.160 -1.474 0.621; H -0.946 -1.276 2.531; H -2.123 -1.684 1.257; H -0.959 -2.904 1.818"}}, {"species": "SiCl2(OMe)", "name": "dichloro(methoxo)silicon", "formula": "CH3Cl2OSi", "spin": "doublet", "⟨S²⟩_in_ωB97M-V": 0.752, "starts_relaxed": {"by the learned potential": 24, "by DFT, until clearly higher": 5}, "in_PBE0-D3(BJ)": {"bonds_to_the_centre": [{"ligand": "Cl", "count": 1, "distances_Å": {"Si–Cl": 2.063}, "bond_order": 0.93, "relaxed_force_constant_N_per_m": 251, "ligand's_intrinsic_charge_e": -0.31}, {"ligand": "Cl", "count": 1, "distances_Å": {"Si–Cl": 2.044}, "bond_order": 0.97, "relaxed_force_constant_N_per_m": 272, "ligand's_intrinsic_charge_e": -0.29}, {"ligand": "OMe", "count": 1, "distances_Å": {"Si–O": 1.624}, "bond_order": 0.87, "relaxed_force_constant_N_per_m": 472, "ligand's_intrinsic_charge_e": -0.41}], "angles_degrees": {"Cl–Si–Cl": [110], "Cl–Si–O": [106, 110]}, "centre's_charge_e": {"intrinsic": 1.01, "Bader": 2.29}, "centre's_intrinsic_spin_population": 0.72, "dipole_moment_D": 2.19, "highest_filled_level_eV": -6.61, "orbital_gap_eV": 3.69, "zero_point_energy_kJ_per_mol": 120.8, "entropy_at_298_K_J_per_mol_K": 369, "strongest_harmonic_infrared_bands_[cm⁻¹,km/mol]": [[492, 52], [586, 189], [789, 72], [1141, 248], [1205, 79]], "atoms_Å": "Si 0.000 0.000 0.000; Cl -1.529 -1.208 -0.678; Cl -0.746 1.811 0.586; C 1.604 -0.645 -2.096; O 1.045 0.304 -1.205; H 2.107 -0.092 -2.888; H 0.829 -1.276 -2.535; H 2.335 -1.275 -1.584"}}, {"species": "Cl", "name": "chlorine atom", "formula": "Cl", "smiles": "[Cl]", "spin": "doublet", "⟨S²⟩_in_ωB97M-V": 0.752}], "run_times": ["search over shapes, conformers and spins, with the learned potential OrbMol-v2, 2 runs (8 to 9 atoms): 19 to 25 s each on 4 vCPUs (AMD EPYC).", "PBE0-D3(BJ) relaxations and vibrations, in the DFT code, 3 runs (1 to 9 atoms): 5 to 340 s each on 4 vCPUs (AMD EPYC, Intel Xeon).", "single points in four functionals, with PBE0's charges and bond orders, in the DFT code, 3 runs (1 to 9 atoms): 7 to 72 s each on 4 vCPUs (AMD EPYC, Intel Xeon).", "CCSD(T) in a triple-zeta basis, and MP2 in a quadruple-zeta one, in the DFT code (9 atoms): 38 s on 16 vCPUs (AMD EPYC).", "CCSD(T) in a triple-zeta basis, and MP2 in a quadruple-zeta one, in the DFT code (8 atoms): 137 s on 8 vCPUs (AMD EPYC).", "CCSD(T) in a triple-zeta basis, and MP2 in a quadruple-zeta one, in the DFT code (1 atoms): 4 s on 4 vCPUs (AMD EPYC).", "PBE0-D3(BJ) single points of the two unrelaxed fragments, in the DFT code (8 atoms): 4 s on 4 vCPUs (AMD EPYC)."]}